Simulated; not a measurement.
{"formula": "Pt2SbTe", "space_group": "R3m", "property": "relaxed structure and formation energy", "method": {"name": "r²SCAN+rVV10", "program": "our DFT code", "known_error": "On layered crystals in our tests, it missed measured formation enthalpies by 0.08 eV per atom and volumes by 1.9% on average. Its competing phases and elements may have used any of our builds. Put on one zero, their energies agreed within 0.13 meV per atom in nine of ten, but about one magnetic run in fifty ended in another state."}, "notes": ["A learned potential took the relaxation's first steps, and DFT finished it. No distortion of lower symmetry was looked for, except any that an order of spins or orbitals brings, so the crystal may be unstable against one.", "The values with spin–orbit coupling rest on a further run, with no atom moved. All the others leave it out. In our tests on six compounds, our DFT code and VASP differed by 0.01 eV per atom on average in the coupling's effect on the formation energy.", "The hull is built from a list of measured and predicted phases of these elements, in the same method. Most of those were relaxed by a learned potential and then loosely by DFT, which in a few left the potential's cell as it was.", "In our tests the cohesive energies of 22 transition metals missed by 0.4 eV per atom on average, and a compound carries its elements' errors in proportion.", "The states at the Fermi level are averaged over about 0.1 eV.", "A label such as Pt1 counts that element's sites, in the structure's order.", "The formation energy is relative to fcc Pt, rhombohedral Sb and trigonal Te."], "structure": {"cell": {"a": 3.958, "c": 19.856}, "sites": [["Pt", "3a", 0, 0, 0], ["Pt", "3a", 0, 0, 0.2588], ["Sb", "3a", 0, 0, 0.5308], ["Te", "3a", 0, 0, 0.7305]], "relaxed_in": "r²SCAN+rVV10", "before_relaxation": {"source": "a calculated one from the Alexandria database", "space_group": "R3m", "cell": {"a": 4.003, "c": 20.154}, "sites": [["Pt", "3a", 0, 0, 0], ["Pt", "3a", 0, 0, 0.2583], ["Sb", "3a", 0, 0, 0.5314], ["Te", "3a", 0, 0, 0.7297]]}}, "values": {"formation_energy_eV_per_atom": -0.324, "energy_above_hull_meV_per_atom": 78, "cohesive_energy_eV_per_atom": 4.71, "band_gap_eV": 0.0, "states_at_fermi_level_per_eV_per_atom": 0.41, "unenhanced_sommerfeld_coefficient_mJ_per_K2_per_mol_of_atoms": 0.96, "density_g_per_cm3": 11.83, "volume_Å3_per_atom": 22.45, "magnetic_order": "none", "formation_energy_with_spin_orbit_eV_per_atom": -0.296, "band_gap_with_spin_orbit_eV": 0.0, "states_at_fermi_level_with_spin_orbit_per_eV_per_atom": 0.41, "dimensions_of_bonding": 2, "is_polar": true, "nearest_neighbours_Å": {"Pt–Sb": 2.59, "Pt–Te": 2.61}, "neighbours": {"Pt1": "3 Te at 2.61 Å and 3 Pt at 2.72 Å", "Pt2": "3 Sb at 2.59 Å and 3 Pt at 2.72 Å", "Sb": "3 Pt at 2.59 Å and 3 Te at 3.50 Å [1 more Te at 3.97 Å]", "Te": "3 Pt at 2.61 Å and 3 Sb at 3.50 Å [TePt₃ trigonal pyramid]"}, "shortest_distances_of_other_pairs_Å": {"Sb–Sb": 3.96}, "lowest_mixture_of_other_formulas": [{"formula": "Pt3Sb2", "space_group": "Ibam", "share_of_atoms": 0.469, "formation_energy_eV_per_atom": -0.372, "structure_is_from": "the Materials Project"}, {"formula": "Pt3Te4", "space_group": "R-3m", "share_of_atoms": 0.438, "formation_energy_eV_per_atom": -0.408, "structure_is_from": "the Materials Project"}, {"formula": "PtSb2", "space_group": "Pa-3", "share_of_atoms": 0.094, "formation_energy_eV_per_atom": -0.53, "structure_is_from": "the Materials Project"}], "energy_above_that_mixture_meV_per_atom": 78}, "notes_on_the_results": {"notes": ["Through its 3 Te, Pt1 shares edges with 3 Sb, and corners with 6 Pt (Pt–Te–Pt 98°) and 3 Sb. Through its 3 Te, Sb shares edges with 3 Pt, and corners with 3 Pt and 6 Sb (Sb–Te–Sb 69°).", "The strongest bonds, judged by their lengths, form layers, and the shortest contact between those is Sb–Te at 3.50 Å. The longer bonds between the layers would make it count as three-dimensional if all were about 0.1 Å shorter, so calling it layered says little about how firmly the layers hold.", "Another structure of this formula, one built by analogy with a form of Pd₂SbTe, in space group P-6m2, lies 30 meV per atom above the crystal.", "No lower state came from starting with parallel or opposed spins."]}, "run_times": {"relaxation_and_ground_state": ["The learned potential PET-MAD, first guess at the structure, which DFT may not use (4 atoms): 10 s on 4 vCPUs (AMD EPYC).", "Our DFT code, r²SCAN+rVV10 single point, 6 runs: from 7 s to 14 s (both of those: 4 atoms, 392 k-points, spin-polarised, light settings) on 4 vCPUs, summing to 65 s.", "Our DFT code, r²SCAN+rVV10 single point, 2 runs (8 atoms, 196 k-points, spin-polarised, light settings): 9 to 22 s each on 16 vCPUs.", "Our DFT code, r²SCAN+rVV10 relaxation (4 atoms, 500 k-points, 6 steps): 20 s on 4 vCPUs (Intel Xeon).", "Our DFT code, r²SCAN+rVV10 relaxation (4 atoms, 2,704 k-points, 6 steps): 28 s on 16 vCPUs (Intel Xeon).", "Our DFT code, r²SCAN+rVV10 single point with band energies (4 atoms, 500 k-points, bands at 266 k-points): 10 s on 4 vCPUs (AMD EPYC).", "Our DFT code, r²SCAN+rVV10 single point with density of states (4 atoms, 1,728 k-points): 30 s on 4 vCPUs (Intel Xeon).", "Our DFT code, r²SCAN+rVV10+SOC single point with density of states (4 atoms, 1,728 k-points): 45 s on 16 vCPUs (Intel Xeon).", "Together these used 37 vCPU-minutes."]}}